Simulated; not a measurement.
{"formula": "CdCl2", "space_group": "R-3m", "property": "lattice thermal conductivity", "of": {"temperature_K": 600}, "method": {"name": "the phonons' Boltzmann equation with three-phonon, four-phonon and isotope scattering, and wave-like tunnelling between branches, on forces from r²SCAN+rVV10", "program": "The DFT code, phono3py 4.13 and FourPhonon 1.3, with our own scripts for the force constants", "known_error": "In our tests near 300 K, some in PBEsol, crystals that were too anharmonic for this method or had imaginary modes came out at 0.3 to 4 times the measured value."}, "notes": ["Wavevectors q are in the reciprocal axes of the conventional cell.", "The remaining notes are on the crystal's structure and ground state.", "The gap of a halide in r²SCAN+rVV10 is typically 25 to 35% too narrow, by our tests."], "caution": "Some of these results are doubtful; see the notes after them.", "values": {"conductivity_W_per_m_K": null}, "structure": {"cell": {"a": 3.833, "c": 17.45}, "sites": [["Cd", "3a", 0, 0, 0], ["Cl", "6c", 0, 0, 0.2511]], "relaxed_in": "r²SCAN+rVV10", "starting_structure": "a measured one from the Crystallography Open Database"}, "ground_state": {"method": "r²SCAN+rVV10", "program": "dft", "energy_above_hull_meV_per_atom": 0, "magnetic_order": "none"}, "notes_on_the_results": {"notes": ["The conductivity isn't settled, since in displacements as large as thermal motion's at 600 K the cubic forces are 35.4% of the harmonic ones, and we trust force constants of the lattice at rest only up to 30%. The fitted force constants give no imaginary phonon.", "Its phonons' widths are on average 10.7% of their frequencies, where we trust this perturbation theory only up to 8%. The solution itself came to 1.30 W/(m K), as a mean over directions. That and the figures below may be far off, and count as no values. In our tests, crystals that were too anharmonic mostly came out at 0.4 to 0.9 times their measured conductivities, but CuI at 4 times. The force constants were fitted to the forces in 96 randomly displaced supercells, with Born charges found by perturbation theory with r²SCAN.", "By direction, the solution came to 1.70 W/(m K) in the plane of a and b, and 0.48 along c. The lowest isn't settled, since much of it is tunnelling between modes, which this method overestimates across weakly bound layers or chains.", "The heat capacity is 1.66 MJ/(m³ K). In displacements as large as classical thermal motion's, the cubic forces are 35% of the harmonic ones. The strongest bonds set that figure, which says little of a loosely held atom. Over all the modes, most of which carry little heat, the phonons' widths are on average 10.7% of their frequencies. Four-phonon collisions make 23% of the scattering of those that carry the heat.", "Half of the heat is carried by phonons below 41 cm⁻¹, and nine tenths below 124, in a spectrum that reaches 244. Half is carried by free paths of over 7.5 nm, in modes that hold 2.1% of the heat capacity. Half is carried by phonons that are faster than 2.0 km/s, and half by those that live longer than 3.5 ps. These medians follow whichever modes still carry the heat, so more scattering can raise them.", "By frequency, in steps of 20 cm⁻¹ from zero, the shares of the heat are 16, 33, 18, 15, 6, 2, 2, 3 and 2%, with 3% above 180. By branch, counted from the lowest at each wavevector, the first 6 carry 14, 34, 42, 3, 3 and 1%, and the other 3 together 3%.", "These are the 8 modes with the largest shares of the heat on this mesh of 5,415 wavevectors, each with its number of equivalent wavevectors, its frequency, speed and lifetime, and their joint share: branch 3 at q = (1/19, 0, 0), ×6, 20 cm⁻¹, 3.8 km/s, 28 ps, 4.5%; branch 2 at q = (1/19, 0, 0), ×6, 11 cm⁻¹, 2.1 km/s, 56 ps, 2.8%; branch 3 at q = (0, 1/19, 1/5), ×6, 22 cm⁻¹, 3.6 km/s, 22 ps, 2.5%; branch 3 at q = (1/19, 0, 1/5), ×6, 21 cm⁻¹, 3.5 km/s, 20 ps, 2.2%; branch 3 at q = (0, 0, 1/5), ×2, 9 cm⁻¹, 2.3 km/s, 110 ps, 1.7%; branch 3 at q = (1/19, 1/19, 1/5), ×12, 35 cm⁻¹, 3.5 km/s, 8.0 ps, 1.4%; branch 2 at q = (1/19, 0, 1/5), ×6, 13 cm⁻¹, 2.0 km/s, 38 ps, 1.4%; branch 2 at q = (0, 1/19, 1/5), ×6, 11 cm⁻¹, 1.9 km/s, 36 ps, 1.2%. The modes nearest Γ also stand for the longer waves that the mesh misses, so their shares, and those of the lowest frequencies, depend on the mesh. The four-phonon rates are sampled at random, so the lifetime and share of a mode that is scattered mostly that way can be far off.", "It would be 31% higher without four-phonon scattering, the same with one isotope of each element, and 4% lower by relaxation times, which treat every collision as resisting the flow. Tunnelling between modes gives 12% of it, or 0.16 W/(m K), which is left out of the shares of the heat above. Our own correction for the longest sound waves, which phono3py's mesh samples poorly, gives 7% of the conductivity. In grains of 100 nm, whose walls scatter every phonon, it is 1.10 W/(m K), or 85% as much. That includes 0.16 W/(m K) of tunnelling, which was calculated again with the walls' scattering added to the modes' widths. Of the heat in those grains, tunnelling aside, half is carried below 51 cm⁻¹ and nine tenths below 138, and the lowest three branches carry 88%. Tunnelling isn't calculated again for the mean values without four-phonon scattering and with one isotope of each element, but is held at 0.16 W/(m K).", "By the fitted force constants, the lowest optical mode at Γ is 136 cm⁻¹, moving the atoms mostly perpendicular to c, with 100% of its kinetic energy on Cl; and the lowest mode of the waves that double the cell, at q = (0, 0, 3/2), is 24 cm⁻¹, moving the atoms mostly perpendicular to c, with 64% of its kinetic energy on Cd and 36% on Cl. Under 40 cm⁻¹ the fit can be off by tens of cm⁻¹, and can hide a weak instability. A mode can be low because its atoms are heavy, so these shares needn't show which atom is held most loosely.", "At 600 K its phonons are strongly damped. Heat then also shifts their frequencies, which is left out, and can change the value by a third or more.", "A separate calculation of its harmonic spectrum, by frozen waves, found no imaginary mode at its own wavevectors."]}, "run_times": {"this_property": ["Drawing of randomly displaced supercells: 1 s on 4 vCPUs (Intel Xeon).", "r²SCAN+rVV10 single point, 96 runs: from 5 s (24 atoms, 4 k-points) to 24 s (30 atoms, 2×2×2 k-mesh) on 4 vCPUs (AMD EPYC), summing to 21 min.", "r²SCAN+rVV10 single point, 4 runs (30 atoms): from 6 s (12 k-points) to 10 s (9 k-points) on 16 vCPUs, summing to 33 s.", "r²SCAN DFPT permittivity and Born charges with their ground state (3 atoms, 196 k-points, further k-points of its own for the field's response): 18 s on 4 vCPUs (AMD EPYC).", "phono3py and FourPhonon, phonon Boltzmann transport with three-phonon scattering and randomly sampled four-phonon processes, after a fit of force constants to given forces (3 atoms, 5,415 three-phonon q-points): 4.5 min on 16 vCPUs (AMD EPYC).", "Together these used 2.7 vCPU-hours."]}}